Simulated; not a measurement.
{"formula": "Cd4As2Br3", "space_group": "Pa-3", "property": "the band gap in LAK, TASK, mTASK or HLE17, semilocal stand-ins for a hybrid", "method": {"name": "a meta-GGA made for gaps, starting from the crystal as relaxed in r²SCAN+rVV10", "program": "VASP 6.6.1", "settings": {"functional": "HLE17"}, "run_in": "HLE17", "in_general": "Each meta-GGA is self-consistent on the ground state's structure and magnetic order, without spin–orbit coupling. Against measured gaps, our mean signed errors for s–p semiconductors and for insulators over 4.5 eV were: TASK +0.1 and −0.5 eV, mTASK +0.4 and +0.5, LAK −0.2 and −2.4, HLE17 −0.3 and −1.7, and r²SCAN −0.6 and −2.5. All were low for oxides with empty d shells, and TASK averaged −0.7 in oxides and fluorides. VASP gives the levels, and our own scripts find the band edges. Any check in GPAW calls Libxc through a wrapper of our own for LAK and HLE17, and makes some of its PAW files afresh.", "caveats": ["HLE17's authors scaled its exchange and correlation empirically, partly to match semiconductors' measured band gaps, and this crystal may have been among those used."]}, "values": {"band_gap_in_HLE17_in_eV": 1.53, "excess_of_the_least_direct_gap_over_the_band_gap_in_HLE17_in_eV": 0}, "structure": {"cell": {"a": 12.62}, "sites": [["Cd", "8c", 0.2186, 0.2186, 0.2186], ["Cd", "24d", 0.0139, 0.7485, 0.4742], ["As", "8c", 0.101, 0.101, 0.101], ["As", "8c", 0.4453, 0.4453, 0.4453], ["Br", "24d", 0.0679, 0.7389, 0.6888]], "relaxed_in": "r²SCAN+rVV10", "starting_structure": "a measured one from the Crystallography Open Database"}, "notes_on_the_results": {"notes": ["Band gap in HLE17, by VASP, on the structure that r²SCAN+rVV10 gave: 1.53 eV, direct, at Γ.", "Band gap in r²SCAN+rVV10 itself, by our DFT code in the ground state: 1.45 eV, direct, at Γ."]}, "run_times": {"this_calculation": ["VASP, HLE17 ground state and band-edge search (72 atoms, 2×2×2 k-mesh): 42 min on 60 vCPUs (Intel Xeon)."]}}